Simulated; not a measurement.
{"formula": "(NH4)2In2B2P4O16(OH)2", "space_group": "P-1", "property": "band gap", "method": {"name": "HSE06, without phonons or spin–orbit coupling, but for the values that name the coupling", "program": "dft"}, "notes": ["HSE06's band edges were sought on its k-mesh, at points where the ground state's bands lie at or near their edges, and where its own levels pointed to a narrower gap. So a place that symmetry doesn't fix is usually taken from those bands, and is only rough.", "Coordinates of k are in the reciprocal axes of the conventional cell."], "values": {"band_gap_eV": 6.32, "gap_type": "indirect", "valence_top_at": "near k = (0.03, −0.21, 0.22)", "conduction_bottom_at": "Γ", "least_direct_gap_eV": 6.39, "least_direct_gap_at": "Γ", "band_gap_with_spin_orbit_eV": 6.32}, "structure": {"cell": {"a": 5.313, "b": 8.48, "c": 8.444, "alpha": 87.18, "beta": 80.7, "gamma": 86.42}, "sites": [["N", "2i", 0.2165, 0.3447, 0.1088], ["H", "2i", 0.1052, 0.8806, 0.5324], ["H", "2i", 0.0688, 0.2829, 0.0814], ["H", "2i", 0.1463, 0.4517, 0.1544], ["H", "2i", 0.3447, 0.3624, 0.0057], ["H", "2i", 0.3058, 0.282, 0.193], ["In", "2i", 0.2218, 0.8181, 0.21], ["B", "2i", 0.3934, 0.7244, 0.5675], ["P", "2i", 0.2819, 0.932, 0.8109], ["P", "2i", 0.301, 0.4165, 0.6892], ["O", "2i", 0.044, 0.985, 0.7348], ["O", "2i", 0.0499, 0.3603, 0.7791], ["O", "2i", 0.2294, 0.8128, 0.4662], ["O", "2i", 0.2018, 0.8233, 0.9593], ["O", "2i", 0.2478, 0.5955, 0.6542], ["O", "2i", 0.3688, 0.3327, 0.5273], ["O", "2i", 0.4288, 0.0683, 0.8481], ["O", "2i", 0.4643, 0.8296, 0.6846], ["O", "2i", 0.4819, 0.6083, 0.212]], "relaxed_in": "r²SCAN", "starting_structure": "a measured one from the Crystallography Open Database"}, "ground_state": {"method": "r²SCAN", "program": "dft", "energy_above_hull_meV_per_atom": 0, "band_gap_eV": 5.11, "magnetic_order": "none"}, "notes_on_the_results": {"notes": ["At their nearest, the two edges' k-points lie 0.23 Å⁻¹ apart.", "Spin–orbit coupling doesn't change the gap in r²SCAN on this structure, and so is taken not to change HSE06's."], "on_the_method": {"known_error": "In our tests on 19 crystals other than halides to which it gave over 6 eV, HSE06 missed the measured gap, mostly an edge of absorption, by 0.65 eV on average, and was usually too narrow."}}, "run_times": {"this_property": ["HSE06 single point with band energies (38 atoms, 18 k-points, bands at 7 k-points): 44 s on 16 vCPUs (AMD EPYC).", "r²SCAN+SOC single point with band energies (38 atoms, 32 k-points, with a search for the band edges over many further k-points): 33 s on 16 vCPUs (AMD EPYC).", "Together these used 21 vCPU-minutes.", "Of these, the runs added for a study of the band edges with spin–orbit coupling (methods run: r²SCAN+SOC) used 8.8 vCPU-minutes.", "A calculation may also rest on runs that weren't added for it."]}}